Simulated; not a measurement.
{"material": "amorphous SiO₂/largely crystalline HfO₂ with an oxide layer of 50% Mg and 50% Rb", "family": "dipole layers between amorphous silica and largely crystalline hafnia", "design": {"dopant": "Rb", "codopant": "Mg", "share": 50}, "added_cations_1e14_per_cm2": {"Mg": 3.63, "Rb": 3.63}, "method": "Learned potentials made this structure. NEP89 quenched the two films, and PET-MAD relaxed them, and then, with every mass set to 25 u, melted the middle of the stack at 5000 K, held it at 3200 K for 4.5 ps, cooled it to 1400 K in 9 ps and then to 100 K, and relaxed it. r²SCAN at 500 eV (PAW, Γ point, dipole correction) then relaxed it for up to 12 steps, towards 0.12 eV/Å. Atoms tagged 0 stayed where the potentials put them, and those tagged 2 moved as one body. The undoped stacks' and crystalline oxides' values were calculated beforehand in the DFT code, with the same PAW files. A threshold shift is the vacuum step of a blank, which is the same stack with a layer of HfO₂, less this stack's.", "check_against_measurements": "This method missed its check: for six elements, differences between mean shifts were 0.32 V off, where 0.25 was allowed and predicting no change gives 0.44. That supports a large change's direction, and not its size. The other quantities are unchecked. No measured shift was compared for Rb.", "limits": "There is no silicon channel, gate metal or fixed charge, and the layer was put at the interface by hand. The potentials have no explicit long-range electrostatics. PET-MAD's energies favour large dipoles more than r²SCAN's do, so it probably exaggerates differences between layers. The slab's free faces can set its gap. The melt's height is fixed by an assumed volume for each oxide, which the added thickness mostly repeats.", "note": "This is one small glass. Its step scatters from glass to glass by 0.6 to 1.2 V, depending on the layer, so only the mean of many is a prediction. A state's shares are as the DFT code divides it among the atoms, and another division would give other shares.", "zero_of_the_shifts": "The blank only adds HfO₂ to HfO₂, which should shift nothing, yet its vacuum step lies 0.26 ± 0.05 V from that of the stack with no layer, for an unknown cause. So the zero of these shifts is unsure by about that much, and those from the blank were mostly more negative than the measured ones.", "threshold_shift_of_all_cells_V": {"mean": -1.329, "standard_error": 0.092, "cells": 126, "mean_from_the_stack_with_no_layer": -1.071}, "r2SCAN": {"vacuum_step_hafnia_less_silica_eV": 1.234, "slab_gap_eV": 2.282, "highest_filled_state_shares": {"O": 0.95, "Si": 0.0, "Hf": 0.05, "Mg": 0.0, "Rb": 0.0}, "lowest_empty_state_shares": {"O": 0.57, "Si": 0.41, "Hf": 0.0, "Mg": 0.02, "Rb": 0.01}, "threshold_shift_V": -2.603, "largest_force_left_eV_per_angstrom": 0.116, "dopants": {"Mg": {"effective_coordination_number": 4.16, "oxygen_bond_angstrom": 2.002, "share_of_its_oxygens_on_Si": 0.4, "share_of_its_oxygens_on_Hf": 0.73}, "Rb": {"effective_coordination_number": 5.92, "oxygen_bond_angstrom": 2.935, "share_of_its_oxygens_on_Si": 0.53, "share_of_its_oxygens_on_Hf": 0.84}}, "Si_O_Si_bridges": 40, "oxygens_on_one_Si": 15, "O_O_bonds": 0}, "structure_from_the_learned_potentials": {"cell_angstrom": [10.5, 10.5, 29.0], "elements": "O O Si O O O O Si Si O O Si O O O Si O O Si Si Si O O Si O O O Si O O Si Si O O O O O Si Si O O O Si Si O O Si O O Si O O O O O O O O O Si O Si Si O O O O Si Si O O Si Hf O O O Hf Hf O O O Hf O Hf O Hf Hf O O Hf Hf O O O O Hf O O O O Hf Hf O Hf Hf O O O O O O O O O Hf Hf Hf Hf O O O O O Hf O O Hf O O O O Hf O O O Hf Hf O O O Hf O O O Mg O O Rb O Rb O Mg Mg Rb Rb O O Mg", "tags": "10001011101011000110110111110011001110110101000100010101111001010000100011221212111121222222212221121212211211221112122212211111111212221122122111111111111111", "positions_angstrom": [[9.632, 1.972, 11.176], [0.514, 7.755, 8.134], [7.578, 5.099, 6.172], [5.448, 2.96, 7.526], [8.413, 5.548, 20.019], [6.96, 9.418, 5.955], [9.969, 8.659, 14.577], [8.644, 3.156, 11.75], [2.568, 0.608, 9.496], [1.35, 4.02, 5.588], [1.581, 9.916, 13.195], [0.034, 3.964, 6.572], [1.258, 1.571, 9.53], [6.66, 9.492, 10.573], [3.249, 5.728, 5.818], [6.077, 6.374, 8.426], [7.47, 6.648, 5.598], [9.916, 6.19, 9.936], [10.352, 0.986, 10.131], [3.808, 7.034, 6.582], [5.993, 3.242, 10.754], [7.58, 3.414, 10.5], [5.039, 7.69, 5.753], [8.851, 7.832, 13.78], [1.118, 5.923, 11.994], [0.287, 10.091, 10.858], [5.89, 1.564, 10.722], [5.33, 5.831, 11.57], [6.71, 7.757, 7.859], [0.316, 5.029, 7.764], [6.401, 0.318, 9.867], [1.69, 9.667, 11.653], [4.504, 6.445, 7.956], [2.979, 3.756, 7.659], [7.935, 2.81, 13.12], [2.872, 0.143, 11.015], [9.52, 4.508, 11.952], [4.164, 3.02, 8.483], [10.04, 5.97, 11.542], [3.029, 5.718, 15.644], [4.05, 3.232, 5.335], [1.994, 6.125, 9.53], [5.555, 2.891, 5.92], [10.239, 2.141, 16.419], [9.461, 0.794, 8.766], [3.743, 1.508, 8.892], [9.966, 0.881, 7.236], [8.372, 6.486, 14.556], [0.534, 10.145, 6.924], [2.902, 4.169, 6.068], [2.411, 9.718, 8.663], [6.078, 6.265, 10.082], [6.595, 4.036, 5.408], [5.626, 4.252, 11.96], [0.008, 2.388, 6.96], [9.248, 7.225, 12.208], [5.988, 6.799, 12.625], [3.722, 6.009, 11.473], [2.128, 8.17, 11.23], [0.559, 6.25, 8.774], [9.084, 4.483, 6.006], [3.292, 7.255, 16.029], [1.488, 8.949, 7.578], [4.789, 3.734, 9.771], [8.576, 0.774, 6.426], [6.12, 1.372, 5.745], [6.996, 5.216, 7.707], [7.029, 0.372, 6.681], [2.295, 6.585, 11.063], [2.605, 8.134, 6.692], [6.599, 0.377, 8.305], [6.583, 7.89, 6.234], [1.134, 9.93, 15.153], [2.884, 8.831, 20.021], [6.542, 5.469, 23.657], [1.623, 0.221, 21.851], [4.269, 3.837, 19.525], [2.734, 8.968, 22.133], [7.156, 8.599, 16.032], [9.4, 3.72, 21.652], [7.767, 3.942, 17.188], [7.651, 3.493, 15.093], [2.627, 0.002, 18.184], [7.133, 1.984, 17.953], [4.1, 1.971, 23.621], [1.482, 8.659, 18.233], [0.147, 0.218, 23.238], [4.153, 0.222, 21.657], [9.348, 1.971, 23.612], [2.737, 1.971, 22.142], [7.984, 5.468, 22.129], [9.347, 5.474, 23.608], [6.543, 8.964, 23.657], [3.284, 2.033, 19.895], [1.291, 1.969, 23.665], [5.398, 0.215, 23.242], [4.15, 3.718, 21.658], [0.574, 6.888, 18.596], [0.134, 9.535, 17.047], [6.869, 3.716, 21.85], [4.178, 7.182, 19.531], [5.397, 7.216, 23.235], [1.995, 8.244, 15.879], [5.398, 3.717, 23.243], [7.986, 1.968, 22.135], [10.159, 0.859, 15.385], [2.984, 5.422, 19.981], [1.62, 3.719, 21.851], [5.491, 5.706, 19.632], [5.339, 8.855, 19.18], [9.397, 7.218, 21.646], [6.87, 0.217, 21.847], [3.317, 7.423, 17.708], [8.161, 7.1, 18.054], [6.413, 6.991, 15.175], [0.145, 3.719, 23.24], [9.416, 7.361, 19.574], [2.734, 5.471, 22.135], [1.289, 5.471, 23.659], [9.401, 0.223, 21.65], [6.142, 4.771, 14.918], [4.148, 7.216, 21.651], [6.542, 1.965, 23.661], [4.175, 0.014, 19.506], [8.0, 1.678, 19.945], [0.135, 9.22, 19.639], [9.174, 0.15, 19.361], [6.153, 3.41, 19.038], [9.703, 3.385, 15.504], [5.87, 6.214, 17.002], [2.738, 0.733, 15.464], [0.145, 7.218, 23.232], [8.119, 8.986, 20.0], [1.616, 7.219, 21.84], [4.1, 8.967, 23.607], [7.984, 8.968, 22.127], [7.107, 5.348, 18.452], [1.256, 2.509, 16.915], [6.868, 7.218, 21.84], [1.292, 8.966, 23.657], [3.06, 1.668, 17.163], [9.349, 8.969, 23.603], [4.098, 5.471, 23.613], [7.852, 10.426, 17.842], [8.812, 9.745, 16.129], [9.437, 1.841, 17.81], [5.114, 1.046, 18.027], [5.457, 10.429, 14.428], [6.922, 1.881, 15.88], [1.61, 3.535, 13.888], [4.542, 7.834, 15.184], [7.16, 8.034, 11.696], [6.914, 8.688, 18.012], [0.075, 5.996, 16.113], [0.346, 3.962, 19.326], [7.609, 8.768, 13.39], [3.845, 3.544, 17.505], [4.643, 4.783, 16.222]]}, "structure_after_r2SCAN": {"cell_angstrom": [10.5, 10.5, 29.0], "elements": "O O Si O O O O Si Si O O Si O O O Si O O Si Si Si O O Si O O O Si O O Si Si O O O O O Si Si O O O Si Si O O Si O O Si O O O O O O O O O Si O Si Si O O O O Si Si O O Si Hf O O O Hf Hf O O O Hf O Hf O Hf Hf O O Hf Hf O O O O Hf O O O O Hf Hf O Hf Hf O O O O O O O O O Hf Hf Hf Hf O O O O O Hf O O Hf O O O O Hf O O O Hf Hf O O O Hf O O O Mg O O Rb O Rb O Mg Mg Rb Rb O O Mg", "tags": "10001011101011000110110111110011001110110101000100010101111001010000100011221212111121222222212221121212211211221112122212211111111212221122122111111111111111", "positions_angstrom": [[9.671, 2.055, 11.101], [0.514, 7.755, 8.134], [7.578, 5.099, 6.172], [5.448, 2.96, 7.526], [8.648, 5.208, 19.935], [6.96, 9.418, 5.955], [10.095, 8.482, 14.638], [8.654, 3.187, 11.71], [2.569, 0.604, 9.504], [1.35, 4.02, 5.588], [1.648, 9.76, 13.2], [0.034, 3.964, 6.572], [1.267, 1.574, 9.495], [6.511, 9.496, 10.576], [3.249, 5.728, 5.818], [6.077, 6.374, 8.426], [7.47, 6.648, 5.598], [9.928, 6.164, 9.926], [10.366, 1.007, 10.123], [3.808, 7.034, 6.582], [6.012, 3.302, 10.741], [7.592, 3.487, 10.459], [5.039, 7.69, 5.753], [8.932, 7.829, 13.754], [1.164, 5.894, 11.946], [0.288, 10.131, 10.882], [5.916, 1.626, 10.691], [5.375, 5.895, 11.558], [6.71, 7.757, 7.859], [0.316, 5.029, 7.764], [6.348, 0.337, 9.868], [1.688, 9.64, 11.65], [4.504, 6.445, 7.956], [2.979, 3.756, 7.659], [7.93, 2.729, 13.032], [2.855, 0.15, 11.024], [9.502, 4.541, 11.97], [4.164, 3.02, 8.483], [10.074, 5.973, 11.541], [3.151, 5.462, 15.581], [4.05, 3.232, 5.335], [2.012, 6.104, 9.486], [5.555, 2.891, 5.92], [10.404, 1.948, 16.347], [9.461, 0.794, 8.766], [3.743, 1.508, 8.892], [9.966, 0.881, 7.236], [8.381, 6.443, 14.398], [0.534, 10.145, 6.924], [2.902, 4.169, 6.068], [2.411, 9.718, 8.663], [6.095, 6.246, 10.051], [6.595, 4.036, 5.408], [5.63, 4.306, 11.942], [0.008, 2.388, 6.96], [9.345, 7.269, 12.168], [6.06, 6.862, 12.59], [3.77, 6.093, 11.436], [2.091, 8.173, 11.104], [0.559, 6.25, 8.774], [9.084, 4.483, 6.006], [3.392, 6.994, 16.003], [1.488, 8.949, 7.578], [4.779, 3.749, 9.761], [8.576, 0.774, 6.426], [6.12, 1.372, 5.745], [6.996, 5.216, 7.707], [7.029, 0.372, 6.681], [2.319, 6.589, 11.018], [2.605, 8.134, 6.692], [6.599, 0.377, 8.305], [6.583, 7.89, 6.234], [1.281, 9.735, 15.198], [3.096, 8.491, 19.948], [6.775, 5.125, 23.588], [1.856, -0.123, 21.782], [4.484, 3.518, 19.497], [2.967, 8.624, 22.064], [7.287, 8.374, 16.014], [9.633, 3.375, 21.584], [7.905, 3.691, 17.111], [7.779, 3.236, 15.08], [2.836, -0.321, 18.13], [7.346, 1.692, 17.925], [4.333, 1.627, 23.553], [1.666, 8.373, 18.223], [0.38, -0.127, 23.17], [4.386, -0.123, 21.588], [9.581, 1.626, 23.544], [2.97, 1.626, 22.073], [8.217, 5.124, 22.06], [9.58, 5.129, 23.54], [6.776, 8.62, 23.589], [3.467, 1.71, 19.796], [1.524, 1.625, 23.596], [5.631, -0.129, 23.173], [4.383, 3.374, 21.589], [0.738, 6.591, 18.466], [0.303, 9.398, 17.099], [7.102, 3.372, 21.782], [4.39, 6.844, 19.467], [5.63, 6.872, 23.167], [2.102, 7.991, 15.86], [5.631, 3.373, 23.174], [8.219, 1.624, 22.066], [10.326, 0.662, 15.324], [3.196, 5.095, 19.892], [1.853, 3.375, 21.783], [5.713, 5.378, 19.656], [5.545, 8.525, 19.134], [9.63, 6.873, 21.577], [7.103, -0.127, 21.779], [3.461, 7.129, 17.662], [8.338, 6.787, 17.984], [6.506, 6.743, 15.261], [0.378, 3.374, 23.172], [9.617, 7.028, 19.508], [2.967, 5.126, 22.067], [1.522, 5.127, 23.59], [9.634, -0.122, 21.582], [6.273, 4.542, 14.917], [4.381, 6.872, 21.583], [6.776, 1.621, 23.593], [4.389, -0.326, 19.445], [8.242, 1.343, 19.874], [0.358, 8.869, 19.651], [9.418, -0.178, 19.301], [6.369, 3.103, 19.002], [9.851, 3.176, 15.407], [5.967, 5.945, 17.053], [2.906, 0.494, 15.468], [0.378, 6.874, 23.164], [8.341, 8.668, 19.901], [1.85, 6.875, 21.772], [4.333, 8.622, 23.539], [8.217, 8.623, 22.059], [7.289, 5.045, 18.445], [1.427, 2.284, 16.847], [7.101, 6.874, 21.771], [1.525, 8.621, 23.589], [3.223, 1.399, 17.188], [9.582, 8.625, 23.534], [4.331, 5.127, 23.544], [8.051, 10.159, 17.803], [8.946, 9.595, 16.086], [9.588, 1.636, 17.716], [5.309, 0.738, 17.976], [5.56, 10.184, 14.548], [7.14, 1.58, 15.817], [1.914, 3.426, 14.011], [4.654, 7.577, 15.172], [7.22, 8.154, 11.753], [7.152, 8.423, 18.033], [0.086, 5.847, 15.991], [0.59, 3.702, 19.26], [7.85, 8.931, 13.34], [4.043, 3.25, 17.468], [4.762, 4.531, 16.219]]}, "run_times": ["melt and quench of 2 cells with the learned potential PET-MAD, 64 runs (158 atoms): 4,064 to 5,571 s each on 4 vCPUs (AMD EPYC).", "r²SCAN relaxation, 126 runs (158 atoms): 115 to 1,168 s each on 16 vCPUs (AMD EPYC, Intel Xeon).", "HSE06 single point, 4 runs (158 atoms): 514 to 966 s each on 16 vCPUs (AMD EPYC, Intel Xeon)."]}